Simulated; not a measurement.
{"formula": "Cu2ZnGeS4", "space_group": "I-4", "property": "electronic permittivity and Born charges", "method": {"name": "HSE06 perturbation theory, with the ions held, on the structure from r²SCAN", "program": "dft", "known_error": "In our tests of HSE06 on 19 crystals without moments, the electronic permittivity was typically 2% from the measured one, and at worst 35% too low."}, "notes": ["The structure's stability wasn't tested in HSE06.", "The remaining notes are on the crystal's structure and ground state.", "r²SCAN puts Cu's and Ag's filled d levels too high, so such a compound's gap is typically 0.6 to 1.1 eV too narrow, and can close."], "caution": "Some of these results are doubtful; see the notes after them.", "values": {"electronic_permittivity": null, "refractive_index": null, "principal_refractive_indices": null, "birefringence": null, "reflectance_below_the_gap": null, "electronic_polarisability_Å3_per_formula_unit": null, "electronic_permittivity_tensor": null, "born_charges_e": null}, "structure": {"cell": {"a": 5.307, "c": 10.524}, "sites": [["Cu", "2a", 0, 0, 0], ["Cu", "2c", 0, 0.5, 0.25], ["Zn", "2b", 0, 0, 0.5], ["Ge", "2d", 0, 0.5, 0.75], ["S", "8g", 0.2423, 0.2501, 0.8729]], "relaxed_in": "r²SCAN", "starting_structure": "a calculated one from the Materials Cloud three-dimensional crystals database, as copied in the data set Massive Atomic Diversity"}, "ground_state": {"method": "r²SCAN", "program": "dft", "energy_above_hull_meV_per_atom": 0, "magnetic_order": "none"}, "notes_on_the_results": {"notes": ["The numbers that follow are only as calculated, and are too unsure to count as results. The response to a field didn't converge with the k-points of our usual mesh, and no finer one was run.", "Electronic permittivity ε∞, with the ions held: 6.57 in the plane of a and b and 6.55 along c, with a mean of 6.56. Well below the gap and above the vibrations, the mean gives a refractive index of 2.562, and the birefringence is 0.004, with the lower index for a field along c.", "Born charges in e, as means over directions: Cu1 +0.70, Cu2 +0.73, Zn +2.09, Ge +2.96, S −1.62 (principal values −2.36, −1.43 and −1.07).", "Where the gap without exact exchange is narrow or closed, as it is here, HSE06's electronic permittivity can be far off."]}, "run_times": {"this_property": ["HSE06 single point (8 atoms, 4×4×4 k-mesh): 21 s on 16 vCPUs (AMD EPYC).", "HSE06 DFPT permittivity and Born charges with their ground state (8 atoms, 4×4×4 k-mesh): 6.5 min on 16 vCPUs (AMD EPYC).", "Together these used 1.8 vCPU-hours."]}}